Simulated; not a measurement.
{"formula": "LaPt2In", "space_group": "P6_3/mmc", "property": "Bader charges", "method": {"name": "r²SCAN, with Bader's analysis of the density", "program": "our DFT code", "known_error": "In our tests on over 100 crystals, our DFT code's and VASP's mean charges of an element differed by 0.01 e in the median, and by about 0.3 e at most, in perchlorates, where our DFT code's match a calculation with all the electrons."}, "notes": ["A Bader charge is not an oxidation state: in a salt it's usually smaller, and in an alloy it also counts how the atoms share the space.", "Our own script averages the atoms' charges, and gives any maximum of the density on a bond between two like atoms of a non-metal or metalloid to those atoms.", "Electrons between the atoms, as in an electride, count as an atom's unless the density has a maximum there.", "The values leave out spin–orbit coupling."], "caution": "The crystal's structure or ground state is in some doubt; see the notes after the results.", "values": {"mean_charges_e": {"La": 1.63, "Pt": -1.11, "In": 0.6}, "mean_basin_volumes_Å3": {"La": 20.7, "Pt": 24.2, "In": 19.0}}, "structure": {"cell": {"a": 4.629, "c": 9.502}, "sites": [["La", "2c", "1/3", "2/3", 0.25], ["Pt", "4f", "1/3", "2/3", 0.5803], ["In", "2a", 0, 0, 0]], "relaxed_in": "r²SCAN", "starting_structure": "a calculated one from the Alexandria database"}, "ground_state": {"method": "r²SCAN", "program": "our DFT code", "energy_above_hull_meV_per_atom": 5, "magnetic_order": "none"}, "notes_on_the_results": {"notes": ["The remaining notes are on the crystal's structure and ground state.", "Another structure of this formula, one built by analogy with a form of LiLaPt₂, in space group Pnma, lies 5 meV per atom below the crystal."]}, "run_times": {"this_property": ["Our DFT code, r²SCAN single point with Bader charges (8 atoms, 726 k-points): 24 s on 4 vCPUs (AMD EPYC)."]}}